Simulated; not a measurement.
{"material": "KTa₀.₅Nb₀.₅O₃/SrHfO₃ on SrHfO₃(001)", "family": "junctions of perovskite oxides", "design": {"substrate": "SrHfO3", "face": "001", "first": "KTa0.5Nb0.5O3", "second": "SrHfO3"}, "junction": "KTa₀.₅Nb₀.₅O₃/SrHfO₃ on SrHfO₃(001)", "structure": "perovskite", "substrate": "SrHfO₃", "face": "(001)", "method": {"program": "dft", "version": "0.2.0 for most permittivities and relaxations of superlattices", "settings": "PAW at 520 eV. Each layer is relaxed in r²SCAN as a strained bulk crystal. Its band edges are those of a dielectric-dependent hybrid, which is PBE0 with its share of exact exchange set once to the inverse of the layer's electronic permittivity in r²SCAN. r²SCAN adds the shifts from a finer k-mesh and from spin–orbit coupling. The potentials at the atoms of an r²SCAN superlattice line up the two layers, whose middles are held while the interfaces relax, and the barriers are the mean of its two interfaces'."}, "check_against_measurements": {"summary": "The barrier for holes was compared with five measured junctions (Schafranek et al., 2011; Treske et al., 2015; Baniecki et al., 2017; Kim et al., 2019; Hoffmann et al., 2026), which are too few for a verdict. Two of the five are photoemission values that their authors think 0.3 and 0.4 eV too small, and two more junctions were left out since laboratories disagree. Its mean error was 0.58 eV in a value, more than the measured values' mean size of 0.34 eV, and 0.43 eV in a change between two junctions, which beats predicting no change (0.73 eV) only through one of the five. Two barriers calculated as 1.1 eV were measured as 0.16 and 0.30 eV, and one calculated as −0.54 eV as 0.15 eV. HSE06, which hadn't been chosen beforehand, did better on the same five, with 0.37 eV in a value and 0.16 eV in a change. The barrier for electrons did worse than predicting no change, with a mean error of 1.2 eV on six junctions, whose values were derived from valence offsets and gaps, or from tunnelling fits that their authors call underestimates (Kim et al., 2017 and 2019; Cho et al., 2021). Alloys and the gaps are unchecked.", "properties": {"barrier for holes": {"bar": "missed, with too few cases, an error in a change of 0.43 eV, against a bar of 0.35 and 0.73 for predicting no change, and an error in a value of 0.58 eV, against a bar of 0.17", "least_change_taken_as_resolved": "0.75 eV"}}, "failed": {"barrier for electrons": "an error in a change of 0.83 eV, against a bar of 0.13 and 0.27 for predicting no change"}}, "warnings": "An alloy is one small ordered cell, the interfaces are undoped, and the atoms don't vibrate. Whether a layer could be grown, or would relax its strain, separate or take another structure, is untested. Each bulk layer keeps a centre of inversion, so a ferroelectric is calculated unpolarised. The superlattice's free planes can polarise. In five junctions with a titanate, barring their moves in the plane changed the r²SCAN line-up by up to 0.05 eV. Relaxed in the DFT code's r²SCAN, eleven alloys' lattice constants lay from 0.1% below to 0.8% above the interpolated ones, so an alloy's strains can be out by that much. Two B cations in equal amounts are in rock-salt order, whose gap may be far from a random alloy's. The layers share an AO plane at one interface and a BO₂ plane at the other, and the barriers are the mean of the two. Those planes leave no charge even where the cations' valences differ, so any electron gas is left out.", "definitions": "The barrier for electrons is the second layer's conduction edge less the first's, and that for holes is the first's valence edge less the second's. Of the four methods, the last is the result, and the only one that the check against measurements speaks of. The substrate only sets the lattice in the plane. Strain is positive under tension, against a lattice that in an alloy is interpolated linearly between calculated ones.", "barriers_from_the_first_layer_into_the_second_eV": {"r²SCAN": {"electrons": 2.44, "holes": 0.246}, "HSE06": {"electrons": 2.552, "holes": 0.313}, "dielectric-dependent hybrid": {"electrons": 2.716, "holes": 0.655}, "that hybrid with spin–orbit coupling": {"electrons": 2.728, "holes": 0.607}}, "calculated_alignment": "straddling (type I)", "layers": [{"material": "KTa₀.₅Nb₀.₅O₃", "is_an_ordered_model_of_an_alloy": true, "strains_along_the_cell_vectors_in_the_plane_percent": [2.36, 2.36], "principal_strains_in_the_plane_percent": [2.36, 2.36], "strain_along_the_growth_percent": -0.82, "mean_bonds_A": {"Ta–O": 2.019, "Nb–O": 2.025}, "mean_B_O_B_angles_degrees": {"in the plane": 180.0, "across the plane": 180.0}, "electronic_permittivity_r2scan": 5.41, "share_of_exact_exchange": 0.185, "orbitals_of_the_edges_r2scan": {"valence": {"O 2p": 1.0}, "conduction": {"O 2p": 0.006, "Ta 5d": 0.411, "Nb 4d": 0.584}}, "gap_eV": {"r²SCAN": 2.076, "HSE06": 2.977, "dielectric-dependent hybrid": 3.17, "that hybrid with spin–orbit coupling": 3.102}, "structure_before_relaxing_A": {"symbols": ["O", "O", "O", "O", "O", "O", "O", "O", "O", "O", "O", "O", "Ta", "Nb", "Nb", "Ta", "K", "K", "K", "K"], "cell": [[5.78, 0.0, 0.0], [0.0, 5.78, 0.0], [0.0, 0.0, 7.875231]], "positions": [[1.3005, 1.5895, -0.196882], [4.1905, 1.3005, 0.196882], [1.5895, 4.4795, -0.196882], [4.4795, 4.1905, 0.196882], [0.288998, 0.0, 1.968808], [2.601002, 2.89, 1.968808], [1.3005, 1.5895, 4.134498], [4.1905, 1.3005, 3.740733], [1.5895, 4.4795, 4.134498], [4.4795, 4.1905, 3.740733], [-0.288998, 0.0, 5.906423], [3.178998, 2.89, 5.906423], [0.0, 0.0, 0.0], [2.89, 2.89, 0.0], [0.0, 0.0, 3.937615], [2.89, 2.89, 3.937615], [2.89, 0.0, 1.968808], [0.0, 2.89, 1.968808], [2.89, 0.0, 5.906423], [0.0, 2.89, 5.906423]]}, "structure_after_relaxing_A": {"symbols": ["O", "O", "O", "O", "O", "O", "O", "O", "O", "O", "O", "O", "Ta", "Nb", "Nb", "Ta", "K", "K", "K", "K"], "cell": [[5.78, 0.0, 0.0], [0.0, 5.78, 0.0], [-0.000477, 0.0, 7.920509]], "positions": [[1.439981, 1.440455, 7.920154], [4.339462, 1.440684, 0.000423], [1.440061, 4.339316, 7.920086], [4.339542, 4.339545, 0.000355], [0.000356, 0.000113, 1.983668], [2.889406, 2.890113, 1.976586], [1.449224, 1.449316, 3.960678], [4.33022, 1.449545, 3.959899], [1.449304, 4.330455, 3.96061], [4.3303, 4.330684, 3.959831], [5.779168, -0.000113, 5.936841], [2.890117, 2.889887, 5.943923], [-0.0, 0.0, 0.0], [2.89, 2.89, 0.0], [-0.000238, 0.0, 3.960254], [2.889762, 2.89, 3.960254], [2.889766, -0.000357, 1.980088], [-5e-06, 2.889643, 1.980166], [2.889757, 0.000357, 5.94042], [-0.000472, 2.890357, 5.940343]]}}, {"material": "SrHfO₃", "is_an_ordered_model_of_an_alloy": false, "strains_along_the_cell_vectors_in_the_plane_percent": [0.0, 0.0], "principal_strains_in_the_plane_percent": [0.0, 0.0], "strain_along_the_growth_percent": -0.1, "mean_bonds_A": {"Hf–O": 2.082}, "mean_B_O_B_angles_degrees": {"in the plane": 158.0, "across the plane": 157.3}, "electronic_permittivity_r2scan": 4.08, "share_of_exact_exchange": 0.245, "orbitals_of_the_edges_r2scan": {"valence": {"O 2p": 0.979, "Hf 5p": 0.009, "Hf 4f": 0.009}, "conduction": {"O 2p": 0.023, "Hf 5d": 0.977}}, "gap_eV": {"r²SCAN": 4.762, "HSE06": 5.842, "dielectric-dependent hybrid": 6.542, "that hybrid with spin–orbit coupling": 6.437}, "structure_before_relaxing_A": {"symbols": ["O", "O", "O", "O", "O", "O", "O", "O", "O", "O", "O", "O", "Hf", "Hf", "Hf", "Hf", "Sr", "Sr", "Sr", "Sr"], "cell": [[5.78, 0.0, 0.0], [0.0, 5.78, 0.0], [0.0, 0.0, 8.174]], "positions": [[1.3005, 1.5895, -0.204354], [4.1905, 1.3005, 0.204354], [1.5895, 4.4795, -0.204354], [4.4795, 4.1905, 0.204354], [0.288995, 0.0, 2.0435], [2.601005, 2.89, 2.0435], [1.3005, 1.5895, 4.291354], [4.1905, 1.3005, 3.882646], [1.5895, 4.4795, 4.291354], [4.4795, 4.1905, 3.882646], [-0.288995, 0.0, 6.1305], [3.178995, 2.89, 6.1305], [0.0, 0.0, 0.0], [2.89, 2.89, 0.0], [0.0, 0.0, 4.087], [2.89, 2.89, 4.087], [2.89, 0.0, 2.0435], [0.0, 2.89, 2.0435], [2.89, 0.0, 6.1305], [0.0, 2.89, 6.1305]]}, "structure_after_relaxing_A": {"symbols": ["O", "O", "O", "O", "O", "O", "O", "O", "O", "O", "O", "O", "Hf", "Hf", "Hf", "Hf", "Sr", "Sr", "Sr", "Sr"], "cell": [[5.78, 0.0, 0.0], [0.0, 5.78, 0.0], [0.0, 0.0, 8.165971]], "positions": [[1.258834, 1.631939, 7.868337], [4.148834, 1.258061, 0.297634], [1.631166, 4.521939, 7.868337], [4.521166, 4.148061, 0.297634], [0.401186, 0.085236, 2.041493], [2.488814, 2.975236, 2.041493], [1.258834, 1.631939, 4.380619], [4.148834, 1.258061, 3.785352], [1.631166, 4.521939, 4.380619], [4.521166, 4.148061, 3.785352], [5.378814, -0.085236, 6.124478], [3.291186, 2.804764, 6.124478], [0.0, -0.0, 0.0], [2.89, 2.89, 0.0], [0.0, -0.0, 4.082985], [2.89, 2.89, 4.082985], [2.920669, -0.14694, 2.041493], [-0.030669, 2.74306, 2.041493], [2.859331, 0.14694, 6.124478], [0.030669, 3.03694, 6.124478]]}}], "superlattice": {"thicknesses_A": {"KTa₀.₅Nb₀.₅O₃": 21.8, "SrHfO₃": 26.5}, "atoms_held": [1, 3, 6, 8, 11, 14, 17, 20, 23, 26, 29, 31, 34, 36, 39, 42, 45, 48, 51, 53, 56, 59, 63, 66, 70, 73, 76, 79, 82, 85, 89, 92, 95, 98, 102, 105, 108, 111, 115, 118], "structure_before_relaxing_A": {"symbols": ["O", "O", "O", "O", "O", "O", "O", "O", "O", "O", "O", "O", "O", "O", "O", "O", "O", "O", "O", "O", "O", "O", "O", "O", "O", "O", "O", "O", "O", "O", "O", "O", "O", "Ta", "Ta", "Ta", "Nb", "Nb", "Nb", "Nb", "Nb", "Ta", "Ta", "Ta", "K", "K", "K", "K", "K", "K", "K", "K", "K", "K", "K", "O", "O", "O", "O", "O", "O", "O", "O", "O", "O", "O", "O", "O", "O", "O", "O", "O", "O", "O", "O", "O", "O", "O", "O", "O", "O", "O", "O", "O", "O", "O", "O", "O", "O", "O", "O", "O", "O", "O", "Hf", "Hf", "Hf", "Hf", "Hf", "Hf", "Hf", "Hf", "Hf", "Hf", "Hf", "Hf", "Hf", "Sr", "Sr", "Sr", "Sr", "Sr", "Sr", "Sr", "Sr", "Sr", "Sr", "Sr", "Sr", "Sr"], "cell": [[5.78, 0.0, 0.0], [0.0, 5.78, 0.0], [-0.001312, 0.0, 48.320806]], "positions": [[1.439146, 1.440455, 48.320451], [1.439981, 1.440455, 7.920154], [1.439504, 1.440455, 15.840663], [4.338985, 1.440684, 7.920932], [4.338508, 1.440684, 15.841441], [1.439226, 4.339316, 48.320383], [1.440061, 4.339316, 7.920086], [1.439584, 4.339316, 15.840595], [4.339065, 4.339545, 7.920864], [4.338588, 4.339545, 15.841373], [0.000356, 0.000113, 1.983668], [-0.000121, 0.000113, 9.904177], [5.779402, 0.000113, 17.824686], [2.889406, 2.890113, 1.976586], [2.888929, 2.890113, 9.897095], [2.888452, 2.890113, 17.817604], [1.449224, 1.449316, 3.960678], [1.448747, 1.449316, 11.881187], [1.44827, 1.449316, 19.801696], [4.33022, 1.449545, 3.959899], [4.329743, 1.449545, 11.880408], [4.329266, 1.449545, 19.800917], [1.449304, 4.330455, 3.96061], [1.448827, 4.330455, 11.881119], [1.44835, 4.330455, 19.801628], [4.3303, 4.330684, 3.959831], [4.329823, 4.330684, 11.88034], [4.329346, 4.330684, 19.800849], [5.779168, 5.779887, 5.936841], [5.778691, 5.779887, 13.85735], [2.890117, 2.889887, 5.943923], [2.88964, 2.889887, 13.864432], [2.889163, 2.889887, 21.784941], [-0.0, 0.0, 0.0], [5.779523, 0.0, 7.920509], [5.779046, 0.0, 15.841018], [2.889523, 2.89, 7.920509], [2.889046, 2.89, 15.841018], [5.779762, 0.0, 3.960254], [5.779285, 0.0, 11.880763], [5.778808, 0.0, 19.801272], [2.889762, 2.89, 3.960254], [2.889285, 2.89, 11.880763], [2.888808, 2.89, 19.801272], [2.889766, 5.779643, 1.980088], [2.889289, 5.779643, 9.900597], [2.888812, 5.779643, 17.821106], [-5e-06, 2.889643, 1.980166], [5.779518, 2.889643, 9.900675], [5.779041, 2.889643, 17.821184], [2.889757, 0.000357, 5.94042], [2.88928, 0.000357, 13.860929], [5.779528, 2.890357, 5.940343], [5.779051, 2.890357, 13.860852], [5.778574, 2.890357, 21.781361], [1.257522, 1.631939, 23.525259], [1.257522, 1.631939, 31.69123], [1.257522, 1.631939, 39.857201], [4.147522, 1.258061, 24.120527], [4.147522, 1.258061, 32.286498], [4.147522, 1.258061, 40.452469], [4.148834, 1.258061, 0.297634], [1.629854, 4.521939, 23.525259], [1.629854, 4.521939, 31.69123], [1.629854, 4.521939, 39.857201], [4.519854, 4.148061, 24.120527], [4.519854, 4.148061, 32.286498], [4.519854, 4.148061, 40.452469], [4.521166, 4.148061, 0.297634], [0.399874, 0.085236, 25.864386], [0.399874, 0.085236, 34.030357], [0.399874, 0.085236, 42.196328], [2.487502, 2.975236, 25.864386], [2.487502, 2.975236, 34.030357], [2.487502, 2.975236, 42.196328], [1.257522, 1.631939, 28.203512], [1.257522, 1.631939, 36.369483], [1.257522, 1.631939, 44.535454], [4.147522, 1.258061, 27.608245], [4.147522, 1.258061, 35.774216], [4.147522, 1.258061, 43.940187], [1.629854, 4.521939, 28.203512], [1.629854, 4.521939, 36.369483], [1.629854, 4.521939, 44.535454], [4.519854, 4.148061, 27.608245], [4.519854, 4.148061, 35.774216], [4.519854, 4.148061, 43.940187], [5.377502, 5.694764, 21.7814], [5.377502, 5.694764, 29.947371], [5.377502, 5.694764, 38.113342], [5.377502, 5.694764, 46.279313], [3.289874, 2.804764, 29.947371], [3.289874, 2.804764, 38.113342], [3.289874, 2.804764, 46.279313], [5.778688, 0.0, 23.822893], [5.778688, 0.0, 31.988864], [5.778688, 0.0, 40.154835], [2.888688, 2.89, 23.822893], [2.888688, 2.89, 31.988864], [2.888688, 2.89, 40.154835], [2.89, 2.89, 0.0], [5.778688, 0.0, 27.905878], [5.778688, 0.0, 36.071849], [5.778688, 0.0, 44.23782], [2.888688, 2.89, 27.905878], [2.888688, 2.89, 36.071849], [2.888688, 2.89, 44.23782], [2.919357, 5.63306, 25.864386], [2.919357, 5.63306, 34.030357], [2.919357, 5.63306, 42.196328], [5.748019, 2.74306, 25.864386], [5.748019, 2.74306, 34.030357], [5.748019, 2.74306, 42.196328], [2.858019, 0.14694, 21.7814], [2.858019, 0.14694, 29.947371], [2.858019, 0.14694, 38.113342], [2.858019, 0.14694, 46.279313], [0.029357, 3.03694, 29.947371], [0.029357, 3.03694, 38.113342], [0.029357, 3.03694, 46.279313]]}, "structure_after_relaxing_A": {"symbols": ["O", "O", "O", "O", "O", "O", "O", "O", "O", "O", "O", "O", "O", "O", "O", "O", "O", "O", "O", "O", "O", "O", "O", "O", "O", "O", "O", "O", "O", "O", "O", "O", "O", "Ta", "Ta", "Ta", "Nb", "Nb", "Nb", "Nb", "Nb", "Ta", "Ta", "Ta", "K", "K", "K", "K", "K", "K", "K", "K", "K", "K", "K", "O", "O", "O", "O", "O", "O", "O", "O", "O", "O", "O", "O", "O", "O", "O", "O", "O", "O", "O", "O", "O", "O", "O", "O", "O", "O", "O", "O", "O", "O", "O", "O", "O", "O", "O", "O", "O", "O", "O", "Hf", "Hf", "Hf", "Hf", "Hf", "Hf", "Hf", "Hf", "Hf", "Hf", "Hf", "Hf", "Hf", "Sr", "Sr", "Sr", "Sr", "Sr", "Sr", "Sr", "Sr", "Sr", "Sr", "Sr", "Sr", "Sr"], "cell": [[5.78, 0.0, 0.0], [0.0, 5.78, 0.0], [-0.001312, 0.0, 48.320806]], "positions": [[1.408177, 1.40797, 48.078025], [1.439981, 1.440455, 7.920154], [1.410931, 1.415607, 15.834031], [4.338985, 1.440684, 7.920932], [4.309073, 1.470409, 15.851495], [1.393482, 4.37061, 48.075538], [1.440061, 4.339316, 7.920086], [1.412014, 4.365129, 15.830088], [4.339065, 4.339545, 7.920864], [4.308992, 4.310862, 15.848064], [0.080126, 0.000998, 1.959767], [-0.000121, 0.000113, 9.904177], [5.763532, -0.007756, 17.820978], [2.872262, 2.891188, 2.032262], [2.888929, 2.890113, 9.897095], [2.807403, 2.894642, 17.806061], [1.461869, 1.472562, 3.992846], [1.448747, 1.449316, 11.881187], [1.457066, 1.397098, 19.865872], [4.362161, 1.419505, 3.949535], [4.329743, 1.449545, 11.880408], [4.307236, 1.46602, 19.736659], [1.462242, 4.313371, 3.992105], [1.448827, 4.330455, 11.881119], [1.450766, 4.379333, 19.87659], [4.359477, 4.372702, 3.950337], [4.329823, 4.330684, 11.88034], [4.284696, 4.341611, 19.767821], [5.78513, 5.782725, 5.939571], [5.778691, 5.779887, 13.85735], [2.932866, 2.891974, 5.956947], [2.88964, 2.889887, 13.864432], [2.983421, 2.833559, 21.720657], [-0.04283, 0.023639, -0.010586], [5.779523, 0.0, 7.920509], [5.945956, -2.1e-05, 15.839536], [2.889523, 2.89, 7.920509], [3.060655, 2.89127, 15.83984], [5.607097, 0.00557, 3.971028], [5.779285, 0.0, 11.880763], [5.936623, 0.007942, 19.804822], [2.705097, 2.893851, 3.963179], [2.889285, 2.89, 11.880763], [3.05842, 2.900646, 19.790406], [2.830414, 5.793157, 1.996014], [2.889289, 5.779643, 9.900597], [2.97436, 5.784403, 17.789793], [-0.066804, 2.90578, 1.998271], [5.779518, 2.889643, 9.900675], [5.874136, 2.892831, 17.811393], [2.842787, 0.001391, 5.963821], [2.88928, 0.000357, 13.860929], [5.731058, 2.892673, 5.963891], [5.779051, 2.890357, 13.860852], [5.834521, 2.917276, 21.808915], [1.317943, 1.592952, 23.722297], [1.257522, 1.631939, 31.69123], [1.253532, 1.634208, 39.863789], [4.181616, 1.264272, 23.998032], [4.147522, 1.258061, 32.286498], [4.140456, 1.250487, 40.447167], [4.384244, 1.431321, -0.01307], [1.71254, 4.576591, 23.597479], [1.629854, 4.521939, 31.69123], [1.632878, 4.525454, 39.862729], [4.51767, 4.176638, 24.062393], [4.519854, 4.148061, 32.286498], [4.526596, 4.140764, 40.447251], [4.346985, 4.396101, -0.018304], [0.351325, 0.032931, 25.868739], [0.399874, 0.085236, 34.030357], [0.374237, 0.083037, 42.195459], [2.545329, 2.996521, 25.867319], [2.487502, 2.975236, 34.030357], [2.509255, 2.975488, 42.18967], [1.256283, 1.637794, 28.175256], [1.257522, 1.631939, 36.369483], [1.194373, 1.68862, 44.473661], [4.142044, 1.245212, 27.609033], [4.147522, 1.258061, 35.774216], [4.109484, 1.218596, 44.002148], [1.643092, 4.527278, 28.204232], [1.629854, 4.521939, 36.369483], [1.684437, 4.578741, 44.475511], [4.548665, 4.12418, 27.642441], [4.519854, 4.148061, 35.774216], [4.554653, 4.113622, 44.009069], [5.574076, 5.784699, 21.70578], [5.381433, 5.702132, 29.951005], [5.377502, 5.694764, 38.113342], [5.52658, 5.751328, 46.299421], [3.288737, 2.795651, 29.951134], [3.289874, 2.804764, 38.113342], [3.162413, 2.838814, 46.269074], [5.837453, -0.020856, 23.840349], [5.778688, 0.0, 31.988864], [5.774168, -0.000323, 40.148653], [2.886154, 2.88667, 23.840025], [2.888688, 2.89, 31.988864], [2.892026, 2.889741, 40.148861], [2.873756, 2.916908, -0.014823], [5.777367, -0.001683, 27.912616], [5.778688, 0.0, 36.071849], [5.795412, -0.009663, 44.228913], [2.902876, 2.896813, 27.910809], [2.888688, 2.89, 36.071849], [2.866527, 2.879172, 44.230385], [2.921208, 5.66023, 25.818305], [2.919357, 5.63306, 34.030357], [2.91199, 5.629238, 42.2024], [5.770229, 2.75482, 25.841751], [5.748019, 2.74306, 34.030357], [5.752972, 2.740352, 42.204489], [2.987651, 0.067185, 21.81887], [2.860078, 0.150152, 29.943564], [2.858019, 0.14694, 38.113342], [2.891695, 0.068293, 46.317691], [0.032889, 3.035907, 29.937575], [0.029357, 3.03694, 38.113342], [-0.036519, 2.950673, 46.318566]]}}, "run_times": ["r²SCAN relaxation of a strained layer in the DFT code, 4 runs (20 atoms): 47 to 96 s each on 16 vCPUs (Intel Xeon).", "r²SCAN bands and permittivity of a strained layer in the DFT code, 2 runs (20 atoms): 55 to 124 s each on 16 vCPUs (AMD EPYC, Intel Xeon).", "r²SCAN, HSE06, dielectric-dependent hybrid and spin–orbit levels of a strained layer in the DFT code, 2 runs (20 atoms): 148 to 177 s each on 16 vCPUs (AMD EPYC).", "r²SCAN relaxation of the superlattice (120 atoms): 402 s on 16 vCPUs (AMD EPYC)."]}